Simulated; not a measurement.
{"formula": "Ga3AlSb4", "space_group": "P-43m", "property": "point defect", "of": {"defect": "Si on Al's site"}, "method": {"name": "r²SCAN+rVV10 supercell at one k-point, searched from several starting structures in PBEsol, corrected for its size, and set against HSE06's band edges", "program": "VASP 6.6.1, with our DFT code for the band edges and the permittivity, and pydefect 0.10.1 for the correction", "known_error": "Twenty donors' levels were 0.15 eV from measured ones on average, but the seven deeper than 0.1 eV were 0.4 off and the worst 1.4; formation energies were 0.5 eV off for Schottky and Frenkel pairs, nearly all in halides, and a like calculation of neutral oxygen vacancies was 0.8 eV off."}, "notes": ["Charges from +1 to −1 were calculated, in a supercell of 48 atoms whose images lie 10.6 Å apart. There, at one mean-value k-point, away from Γ, VASP relaxed eight defect structures with PBEsol, and then, with r²SCAN+rVV10, the best at each charge that the defect held. A relaxation stops, often at its first step in the second functional, once it is predicted to gain under 4 meV more in the first or 8 meV in the second, and that gain is counted. One that runs out of steps may have up to 50 meV left. The size correction (after Kumagai and Oba) uses a static permittivity of 14.8.", "The remaining notes are on the crystal's structure and ground state.", "Without spin–orbit coupling, a narrow gap in r²SCAN+rVV10 of a compound of Sb, Te, Hg or Tl can be too wide as well as too narrow.", "With spin–orbit coupling a gap in r²SCAN+rVV10 is usually too narrow, so it needn't be nearer the real one than the gap without."], "values": {"host_band_gap_eV": 1.06, "stable_charges": [1, 0], "further_charges_may_be_stable": true, "transition_levels": [{"charges": "+1/0", "above_valence_band_eV": 1.05, "below_conduction_band_eV": 0.01, "kind": "shallow donor"}], "formation_energy_with_fermi_level_at_valence_band_top_eV": {"+1": 0.18, "0": 1.23, "-1": 2.8}, "formation_energy_with_fermi_level_in_mid_gap_eV": 0.71, "growth_for_these_energies": {"favours_the_defect": "most", "chemical_potentials_from_elements_at_0_K_eV": {"Si": 0.0, "Al": -0.47}, "in_equilibrium_with": ["elemental Sb", "elemental Si", "solid GaSb from the Materials Project"]}}, "structure": {"cell": {"a": 6.119}, "sites": [["Ga", "3c", 0, 0.5, 0.5], ["Al", "1a", 0, 0, 0], ["Sb", "4e", 0.2507, 0.2507, 0.2507]], "relaxed_in": "r²SCAN+rVV10", "starting_structure": "an ordered model of a disordered alloy, made by putting other elements into a structure from the Materials Project or the Crystallography Open Database and relaxing it with the learned potential PET-OMat"}, "ground_state": {"method": "r²SCAN+rVV10", "program": "our DFT code", "energy_above_hull_meV_per_atom": 2, "magnetic_order": "none"}, "notes_on_the_results": {"notes": ["Aligned by the mean electrostatic potential, HSE06's valence-band top lies 0.15 eV below r²SCAN+rVV10's, and its conduction-band bottom 0.20 eV above r²SCAN+rVV10's, whose gap is 0.71 eV with the supercell's settings. These values leave out spin–orbit coupling, which narrows the ground state's gap by 0.22 eV. Unless it is said below, a deep level stays put while those edges move, so its depth changes by that edge's shift.", "The level (+1/0) is shallow: no deeper state of its electron was found by a search that began in PBEsol, and a hydrogen-like model with a calculated band mass of 0.18 free-electron masses binds it by roughly 0.011 eV. No negative state was found to be stable in the gap (though the crossing (+1/−1) lies only 0.25 eV inside the conduction band).", "At a charge of +1, it has 4 Sb at 2.62 Å, where Al had 4 Sb at 2.66 Å.", "At a charge of −1 it or the atoms near it can rearrange, but the best such structure that was found misses being stable by 0.50 eV where it comes nearest: it has 3 Sb at 2.63 Å and 2 Ga at 3.05 to 3.12 Å, where Al had 4 Sb at 2.66 Å, and lies 1.7 Å off the site.", "These energies put the crystal 2 meV per atom above its competing phases of other formulas, which is within the functional's error, so it is taken as level with them, which narrows the chemical potentials' range or fixes them.", "At a charge of −1 each of the search's usual starting structures that settled in PBEsol left the extra electrons in its conduction band, which lies too low, or just below it, in an orbital that reaches far from the defect. In the perfect supercell, the best of nine other k-points puts the lowest empty level 0.31 eV higher than the usual one does. So three distorted starting structures were relaxed again at that k-point, whose total energies can't be set against the usual one's. The lowest structure that kept those electrons localised was relaxed in r²SCAN+rVV10 at the usual k-point, and kept them there too. Their orbital's largest share, 27%, is on the added Si.", "A DX centre isn't ruled out, since the search tried only a few distorted starting structures at a charge of −1. Only the nearest neighbours are listed, so longer bonds may be left out."]}, "run_times": {"this_property": ["Our DFT code, r²SCAN single point, 2 runs (8 atoms): 6 s (54 k-points) and 10 s (256 k-points) on 4 vCPUs (AMD EPYC).", "Our DFT code, r²SCAN single point with band energies, 3 runs (8 atoms, 5×5×5 k-mesh): from 6 s (bands at 4 k-points) to 12 s (bands at 36 k-points) on 4 vCPUs (AMD EPYC), summing to 27 s.", "Our DFT code, HSE06 single point with band energies (8 atoms, 5×5×5 k-mesh, bands at 2 k-points): 44 s on 16 vCPUs (AMD EPYC).", "Our DFT code, r²SCAN DFPT Γ-point phonons, permittivity and Born charges with their ground state (8 atoms, 256 k-points, 256-point k-mesh for the density and further k-points of its own for the field's response): 49 s on 16 vCPUs (AMD EPYC).", "pydefect, finite-size charge corrections, 8 runs: 2 to 3 s each on 4 vCPUs, summing to 17 s.", "Its runs, timed or not, include those on the perfect crystal, and any on an element, but not those behind its hull of competing phases."]}}